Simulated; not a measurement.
{"formula": "ScNi8Au3", "space_group": "R3m", "property": "band gap", "method": {"name": "HSE06, without phonons or spin–orbit coupling", "program": "dft", "known_error": "In our tests HSE06 closed several narrow gaps, of up to 0.3 eV, and an optical one of 0.75 eV. A zero can also be false where the real crystal has a lower symmetry."}, "notes": ["The remaining notes are on the crystal's structure and ground state.", "r²SCAN can give a metal moments that are too large, or that the real one lacks, and can choose the wrong order."], "structure": {"cell": {"a": 4.779, "c": 23.333}, "sites": [["Sc", "3a", 0, 0, 0], ["Ni", "3a", 0, 0, 0.1868], ["Ni", "3a", 0, 0, 0.687], ["Ni", "9b", 0.1669, 0.8331, 0.2698], ["Ni", "9b", 0.1662, 0.8338, 0.7702], ["Au", "3a", 0, 0, 0.3729], ["Au", "3a", 0, 0, 0.4995], ["Au", "3a", 0, 0, 0.8756]], "relaxed_in": "r²SCAN", "starting_structure": "a calculated one from the Alexandria database"}, "values": {"band_gap_eV": 0.0}, "ground_state": {"method": "r²SCAN", "program": "dft", "energy_above_hull_meV_per_atom": 119, "band_gap_eV": 0.0, "band_gap_with_spin_orbit_eV": 0.0, "magnetic_order": "ferromagnetic"}, "notes_on_the_results": {"notes": ["Neither spin has a gap at the Fermi level in HSE06."]}, "run_times": {"this_property": ["HSE06 single point with band energies (12 atoms, 108 k-points, bands at 8 k-points, spin-polarised): 4.8 min on 16 vCPUs (Intel Xeon).", "HSE06 single point (12 atoms, 108 k-points, spin-polarised): 4.0 min on 16 vCPUs (Intel Xeon).", "Together these used 2.3 vCPU-hours."]}}